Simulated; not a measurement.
{"formula": "Ba8AuZn2", "space_group": "C2/m", "property": "orbital make-up of the electronic states", "method": {"name": "r²SCAN, with Löwdin's projections of the states", "program": "our DFT code", "known_error": "In our tests on 61 crystals, our DFT code and VASP agreed within 0.05 eV on a centre and 1 point on a share nine times in ten, but another choice of orbitals often changes a share by 10 to 60% of itself, and typically moves a centre by 0.1 eV, or by 0.3 for an early metal's d and 0.7 for a metal's p."}, "notes": ["Our DFT code projects the states on free atoms' orbitals, made orthogonal by Löwdin's method, and our own script averages over energy, so counts and shares are approximate.", "A shell's centre is the mean energy of the middle 80% of its filled states, over all its element's atoms, and its marks are the means around their 10% and 90% points. Its count includes its share of the bonds, so a formally empty shell has one too.", "In our tests against measurement (in arXiv:1505.05245 and arXiv:2007.11150), r²SCAN put the d states of Zn and Cd 1.6 to 3.2 eV too high.", "Energies are from the Fermi level, and states are counted down to −12 eV, or −17 for Ba 5p and Zn 3d. A shell may have gaps between its marks, so its centre is a mean and needn't be a level. Weight in a distant band can pull a mark far out, and the centre too.", "Densities of states are of both spins, and are converged to about 5%, except beside narrow peaks and in dips. Those at the Fermi level are averaged over about 0.1 eV, so beside a steep edge they take in its tail.", "The rest of the states lies in shells that aren't named, such as most elements' outer s, or in no orbital, as between the atoms. Most metals' empty p shells aren't projected on, so their neighbours' counts and shares take in part of that weight.", "The empty d shell of Ba is projected on for the shares, and not for the counts.", "The d shell of Ba is wide enough to take in part of the neighbours' states, so its weight at the Fermi level can be too high.", "These states are calculated without spin–orbit coupling, which would split Au 5d and Ba 5p.", "The remaining notes are on the crystal's structure and ground state.", "r²SCAN can give a metal moments that are too large, or that the real one lacks, and can choose the wrong order."], "values": {"filled_shells": {"Ba 5p": {"electrons_per_atom": 6.0, "centre_eV": -14.63, "lower_mark_eV": -14.8, "upper_mark_eV": -14.5}, "Au 5d": {"electrons_per_atom": 9.8, "centre_eV": -4.98, "lower_mark_eV": -5.1, "upper_mark_eV": -4.9}, "Zn 3d": {"electrons_per_atom": 10.0, "centre_eV": -7.29, "lower_mark_eV": -7.3, "upper_mark_eV": -7.2}}, "states_at_the_fermi_level_per_eV_per_atom": 0.84, "mean_states_per_eV_per_atom_in_ranges_from_the_fermi_level": {"−1.5 to 0 eV": 0.82, "−0.3 to 0 eV": 0.81, "0 to 0.3 eV": 1.07, "0 to 1.5 eV": 1.62}, "shares_at_the_fermi_level_percent": {"Ba 5d": 75, "the rest": 24}, "states_at_the_fermi_level_per_eV_per_atom_of_its_element": {"Ba 5d": 0.87, "Au 5d": 0.025, "Zn 3d": 0.004}}, "structure": {"cell": {"a": 21.966, "b": 4.57, "c": 11.258, "beta": 93.25}, "sites": [["Ba", "4i", 0.0969, 0, 0.5434], ["Ba", "4i", 0.1511, 0, 0.9719], ["Ba", "4i", 0.2734, 0, 0.6849], ["Ba", "4i", 0.4908, 0, 0.7976], ["Au", "2a", 0, 0, 0], ["Zn", "4i", 0.3392, 0, 0.2592]], "relaxed_in": "r²SCAN", "starting_structure": "a calculated one from the Alexandria database"}, "ground_state": {"method": "r²SCAN", "program": "our DFT code", "energy_above_hull_meV_per_atom": 38, "magnetic_order": "ferromagnetic", "kind_of_order_is_decided_in_this_method": false}, "notes_on_the_results": {"notes": ["Within 1.5 eV of the Fermi level the density of states, per eV and atom and averaged over about 0.1 eV, is highest (1.93) at +0.80 eV. Within 1.5 eV of the Fermi level it is lowest (0.50) at the lower end of that range."]}, "run_times": {"this_property": ["Our DFT code, r²SCAN single point with density of states, 2 runs (11 atoms, 256 k-points, 1,350-point k-mesh for the density of states, spin-polarised): 12 to 28 min each on 16 vCPUs (AMD EPYC).", "Our DFT code, r²SCAN single point with density of states, 2 runs (11 atoms, 256 k-points, 1,350-point k-mesh for the density of states, spin-polarised): 9.0 to 9.7 min each on 32 vCPUs (AMD EPYC).", "Our DFT code, r²SCAN single point with density of states, with its SCF unconverged, 2 runs (11 atoms, 256 k-points, 1,350-point k-mesh for the density of states, spin-polarised): 8.7 to 8.8 min each on 16 vCPUs (AMD EPYC).", "Together these used 25 vCPU-hours.", "Of these, the runs added for the analysis of the shells (methods run: r²SCAN) used 14 vCPU-hours.", "Of these, the runs added for the analysis of the Fermi level (methods run: r²SCAN) used 11 vCPU-hours.", "A calculation may also rest on runs that weren't added for it."]}}